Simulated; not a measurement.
{"fragment": "ZnCl2", "formula": "ZnCl2", "face": "Co(0001)", "about": "Part of a network of reactions for the thermal atomic layer deposition of Co on itself. The slab was cut from the crystal at rev-vdW-DF2's lattice (a = 2.478, c = 4.003 Å), and is 6.0 Å thick, with its lowest 50% of atoms held. It's a magnet in rev-vdW-DF2, with up to 1.7 μB on an atom, and the learned potentials that proposed its structures take no spin. In rev-vdW-DF2's tests of this slab with Cl, CO and an adatom, a finer k-mesh than the energies' moved an energy of adsorption by up to 0.02 eV (1.2%), a wider cell (where the site was the same) by 0.01 eV (0.7%), and more held layers by 0.02 eV (0.9%), where the percentages are of those energies' mean size. r²SCAN+rVV10 makes the clean slab a stronger magnet than rev-vdW-DF2 does (1.80 μB an atom against 1.67), and can stand apart on it: counted from CH₄ and H₂, it puts a C atom 0.67 eV higher, against at most 0.13 on the pure metals without spin.", "method": "Plane-wave PAW DFT. rev-vdW-DF2 made the structures and vibrations, from starts that learned potentials proposed, and r²SCAN+rVV10, optB88-vdW and RPBE are single points on those structures. optB88-vdW is close kin to rev-vdW-DF2, so their agreement shows little, and RPBE has no dispersion, so it binds large fragments too weakly. A star marks what is adsorbed. Each fragment is alone in its cell on a clean face, where a film that grows is crowded and rough. Energies are electronic, with no zero-point energy unless they say so. The slab is Co64, with its lowest 32 atoms held, in a cell of 0.85 nm² by 22.5 Å, with a dipole correction. Its k-mesh is 2×2 shifted for structures and 3×3 shifted for energies, which are extrapolated from a Gaussian smearing of 0.2 eV. Each energy had a search for lower electronic states. rev-vdW-DF2's also tested for a magnet, and the other methods have spin only where it found one. Free molecules and solids were relaxed in rev-vdW-DF2 too, in cells and meshes of their own, and each method has one cutoff for them and the slab. Atoms count as bonded within 1.22 times the sum of their covalent radii plus 0.1 Å, and hollows of different stacking aren't told apart. Wavenumbers are with the slab held still, so by the reduced mass the stretch of a bond to one of its atoms is too low, by up to about half where that atom is much the lighter.", "search": "The learned potential PET-MAD relaxed 112 starts, which were made by docking it at random sites. It then tried 64 changes to the lowest. Another learned potential relaxed 144 more starts. DFT relaxed 5 of the proposed structures.", "known_errors": ["Against 9 binding energies of H, O and small molecules on Ru, Rh and Ir, derived from measurements, the mean absolute error was 0.33 eV (29% of the mean size) in rev-vdW-DF2, 0.49 (43%) in r²SCAN+rVV10, 0.33 (29%) in optB88-vdW and 0.29 (25%) in RPBE. In rev-vdW-DF2, all of them were too strong. RPBE's error is mostly that of NH₃ and two alkanes, which it binds too weakly or not at all. In rev-vdW-DF2, 7 differences between them of over 0.2 eV (0.61 on average) were 25% off, and 100% had the right sign. So rev-vdW-DF2 missed our pass mark (0.2 eV and 25%, with differences under 50% off and 85% right in sign). Trends between faces are barely tested. No measured case had a halogen, a precursor or a large ligand, or was on Mo or a compound.", "In all 26 whole reactions that were checked against tabulated enthalpies (of metal halides, carbonyls and RuO₄), all four methods put the way from the gaseous precursor to the film too far uphill, by a mean 1.6 to 1.9 eV a molecule (47% to 57% of the mean size). Their spread doesn't show this error, and how it's shared among the steps is unknown.", "A random 75 early fragments were searched again, about three times as hard and from another seed. In rev-vdW-DF2 that found a state over 0.1 eV lower (3% of a mean formation energy) in 6 of them, by at most 0.8 eV. The larger ones among them had had about 50 to 65 starts on PET-MAD, where later ones have 112."], "first_starts_that_became_something_else_on_PET-MAD": {"Zn* + 2 Cl*": 74, "ZnCl* + Cl*": 25}, "adsorption_energy_eV": {"reaction": "ZnCl2(g) → ZnCl2*", "rev-vdW-DF2": -1.55, "r²SCAN+rVV10": -1.78, "optB88-vdW": -1.6, "RPBE": -0.51, "range": "1.27 eV, 93% of their mean size (0.23 eV without RPBE)", "signs": "agree"}, "formation_energy_eV": {"reaction": "Zn(solid) + 2 HCl(g) → ZnCl2* + H2(g)", "rev-vdW-DF2": -2.34, "r²SCAN+rVV10": -2.51, "optB88-vdW": -2.47, "RPBE": -1.56, "range": "0.95 eV, 43% of their mean size (0.17 eV without RPBE)", "signs": "agree"}, "desorption": {"about": "Whole, by detailed balance with an ideal gas, assuming that every collision sticks with no barrier, on 15 sites a nm². It may react sooner. The adsorbate's atoms vibrate harmonically on a rigid slab, with imaginary modes and those under 50 cm⁻¹ raised to that, which understates the entropy of what is loosely bound.", "°C": [200, 300, 400], "rev-vdW-DF2_zero_point_change_on_adsorbing_eV": 0.0, "free_energy_of_adsorption_at_10_Pa_eV": {"rev-vdW-DF2": [-0.44, -0.22, 0.0], "r²SCAN+rVV10": [-0.67, -0.45, -0.23], "optB88-vdW": [-0.49, -0.27, -0.05], "RPBE": [0.6, 0.82, 1.04]}, "log10_rate_constant_per_s": {"rev-vdW-DF2": [-0.8, 1.9, 3.8], "r²SCAN+rVV10": [-3.3, -0.2, 2.0], "optB88-vdW": [-1.4, 1.4, 3.4], "RPBE": [10.3, 11.0, 11.6], "range": [13.6, 11.2, 9.6], "range_without_RPBE": [2.5, 2.1, 1.8]}}, "in_rev-vdW-DF2": {"bonded": "Zn to 3 Co; Cl to 1 Co (×2)", "bonds_to_the_slab_Å": {"Zn1–Co(s)": [2.47, 2.47, 2.72], "Cl2–Co(s)": [2.5], "Cl3–Co(s)": [2.48]}, "own_bonds_Å": {"Zn1–Cl2": 2.26, "Zn1–Cl3": 2.26}, "bader_charge_e": -0.33, "bader_charges_e": {"Zn1": 0.73, "Cl2": -0.53, "Cl3": -0.53}, "work_function_eV": {"clean": 5.21, "with_it": 5.31}, "d_band_centre_of_the_bonded_atoms_when_clean_eV": -1.39, "moment_of_the_cell_μB": {"clean": 106.89, "with_it": 106.51}, "largest_move_of_a_slab_atom_Å": 0.15, "wavenumbers_cm-1": "23 29 36 61 89 111 158 234 313", "structure_Å": "Zn1 0.00 0.00 2.01; Cl2 -1.87 -1.10 2.64; Cl3 1.89 1.09 2.61; Co(s) -1.71 -0.99 0.15; Co(s) 0.78 -1.03 -0.09; Co(s) -0.51 1.19 -0.09; Co(s) 1.98 1.14 0.14"}, "doubts": ["Some of these results are doubtful; see the notes after them."], "notes_on_the_results": {"doubts": ["In DFT 4 of its 5 starts didn't stay whole, and the lowest of those became Zn* + 2 Cl*, so this minimum may be a high and short-lived one, whose energy is no guide to how strongly the face binds it."]}, "run_times": ["a search for a fragment's poses with the learned potential PET-MAD (67 atoms): 426 s on 16 vCPUs (AMD EPYC).", "relaxations with a learned potential, and not DFT (67 atoms): 19 s on one shared H100.", "rev-vdW-DF2 relaxation of a slab, 6 runs (64 to 67 atoms): 82 to 375 s each on 16 vCPUs (AMD EPYC, Intel Xeon).", "rev-vdW-DF2 single point on a slab, with a search for lower electronic states, 3 runs (64 to 67 atoms): 133 to 294 s each on 16 vCPUs (AMD EPYC, Intel Xeon).", "r²SCAN+rVV10 single point on a slab, with a search for lower electronic states, 2 runs (64 to 67 atoms): 241 to 265 s each on 16 vCPUs (AMD EPYC).", "optB88-vdW single point on a slab, with a search for lower electronic states, 2 runs (64 to 67 atoms): 178 to 277 s each on 16 vCPUs (AMD EPYC, Intel Xeon).", "RPBE single point on a slab, with a search for lower electronic states, 2 runs (64 to 67 atoms): 124 to 132 s each on 16 vCPUs (AMD EPYC).", "rev-vdW-DF2 force constants of an adsorbate by finite differences in the DFT code (67 atoms): 492 s on 16 vCPUs (AMD EPYC)."]}